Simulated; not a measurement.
{"series": "Ions by the loss of Cp from MCp(C4H6), in the gas", "what_changes": "the central atom, M", "about": "These values are gathered from the members' own records, and the series may have further members that aren't given here. A pair of members is compared in the methods that have both. The methods disagree on it if two put it in opposite orders, each by more than any stated margin, and it's otherwise too close to tell if one is within that margin. Signs are counted likewise. A percentage is null where the mean size is within the margin. Agreement between methods doesn't show that they're right.", "quantities": [{"quantity": "the threshold at 0 K of dissociative attachment, with the electron on what is lost, in eV", "methods_and_checks": ["A threshold is the least energy that an electron has to bring for the parts at rest, with no barrier or resonance calculated, and a negative one means that the step gives out energy. Single points in PySCF, in a triple-zeta basis with diffuse functions (quadruple zeta for CCSD(T)), on ωB97X-D3(BJ) structures, with a shared spin–orbit shift and, unless the value is vertical, zero-point energy. A member may never have been made. Each ion has the lowest form that any start reached. Other isomers weren't searched for, and may lie lower. Thresholds of attachment aren't checked against measurements."], "members": [{"member": "e⁻ + CoCp(C4H6) → Co(C4H6) + Cp⁻", "note": "The methods disagree on the spin of Co(C4H6): the doublet is lower in B2GP-PLYP-D3(BJ), by up to 0.02 eV. The relaxed Co(C4H6) is taken as the quartet in every method. The double hybrid lies 1.09 eV outside the other functionals' range for this value. Either side may be wrong, as where one determinant describes a species badly.", "ωB97M-V": 2.07, "PBE0-D3(BJ)": 1.94, "r²SCAN-D4": 2.54, "B2GP-PLYP-D3(BJ)": 3.62}, {"member": "e⁻ + RhCp(C4H6) → Rh(C4H6) + Cp⁻", "ωB97M-V": 2.47, "PBE0-D3(BJ)": 2.59, "r²SCAN-D4": 2.72, "B2GP-PLYP-D3(BJ)": 2.98}, {"member": "e⁻ + IrCp(C4H6) → Ir(C4H6) + Cp⁻", "ωB97M-V": 3.76, "PBE0-D3(BJ)": 3.72, "r²SCAN-D4": 3.53, "B2GP-PLYP-D3(BJ)": 3.9}], "agreement": {"margin": 0.05, "all methods": {"on_each_member's_sign": {"agree": 3, "disagree": 0}, "on_each_pair's_order": {"agree": 2, "disagree": 1}}, "PBE0-D3(BJ) against ωB97M-V": {"on_each_member's_sign": {"agree": 3, "disagree": 0}, "on_each_pair's_order": {"agree": 3, "disagree": 0}, "mean_difference": -0.0167, "mean_absolute_difference_as_percent_of_the_mean_size": 3.5, "mean_absolute_difference_in_changes_between_members_as_percent_of_their_mean_size": 14.8}, "r²SCAN-D4 against ωB97M-V": {"on_each_member's_sign": {"agree": 3, "disagree": 0}, "on_each_pair's_order": {"agree": 3, "disagree": 0}, "mean_difference": 0.163, "mean_absolute_difference_as_percent_of_the_mean_size": 11.4, "mean_absolute_difference_in_changes_between_members_as_percent_of_their_mean_size": 41.4}, "B2GP-PLYP-D3(BJ) against ωB97M-V": {"on_each_member's_sign": {"agree": 3, "disagree": 0}, "on_each_pair's_order": {"agree": 2, "disagree": 1}, "mean_difference": 0.733, "mean_absolute_difference_as_percent_of_the_mean_size": 26.5, "mean_absolute_difference_in_changes_between_members_as_percent_of_their_mean_size": 83.4}}}, {"quantity": "the threshold at 0 K of dissociative ionisation, in eV", "methods_and_checks": ["A threshold is the least energy that an electron has to bring for the parts at rest, with no barrier or resonance calculated, and a negative one means that the step gives out energy. Single points in PySCF, in a triple-zeta basis with diffuse functions (quadruple zeta for CCSD(T)), on ωB97X-D3(BJ) structures, with a shared spin–orbit shift and, unless the value is vertical, zero-point energy. A member may never have been made. Each ion has the lowest form that any start reached. Other isomers weren't searched for, and may lie lower. The check that follows covers only the members that are marked as within it. On 16 measured thresholds of dissociative ionisation (of halomethanes, three hydrides and three carbonyls), ωB97M-V is off by a mean of 0.25 eV (2.1%), which passes the limit of 3% that was set beforehand, as do its trends."], "members": [{"member": "e⁻ + CoCp(C4H6) → Co(C4H6)⁺ + Cp + 2 e⁻", "ωB97M-V": 9.98, "PBE0-D3(BJ)": 10.06, "r²SCAN-D4": 10.8, "B2GP-PLYP-D3(BJ)": 11.22}, {"member": "e⁻ + RhCp(C4H6) → Rh(C4H6)⁺ + Cp + 2 e⁻", "ωB97M-V": 10.48, "PBE0-D3(BJ)": 10.52, "r²SCAN-D4": 10.57, "B2GP-PLYP-D3(BJ)": 10.84}, {"member": "e⁻ + IrCp(C4H6) → Ir(C4H6)⁺ + Cp + 2 e⁻", "ωB97M-V": 11.74, "PBE0-D3(BJ)": 11.71, "r²SCAN-D4": 11.64, "B2GP-PLYP-D3(BJ)": 11.91}], "agreement": {"margin": 0.05, "all methods": {"on_each_member's_sign": {"agree": 3, "disagree": 0}, "on_each_pair's_order": {"agree": 2, "disagree": 1}}, "PBE0-D3(BJ) against ωB97M-V": {"on_each_member's_sign": {"agree": 3, "disagree": 0}, "on_each_pair's_order": {"agree": 3, "disagree": 0}, "mean_difference": 0.03, "mean_absolute_difference_as_percent_of_the_mean_size": 0.5, "mean_absolute_difference_in_changes_between_members_as_percent_of_their_mean_size": 6.2}, "r²SCAN-D4 against ωB97M-V": {"on_each_member's_sign": {"agree": 3, "disagree": 0}, "on_each_pair's_order": {"agree": 2, "disagree": 1}, "mean_difference": 0.27, "mean_absolute_difference_as_percent_of_the_mean_size": 3.1, "mean_absolute_difference_in_changes_between_members_as_percent_of_their_mean_size": 52.3}, "B2GP-PLYP-D3(BJ) against ωB97M-V": {"on_each_member's_sign": {"agree": 3, "disagree": 0}, "on_each_pair's_order": {"agree": 2, "disagree": 1}, "mean_difference": 0.59, "mean_absolute_difference_as_percent_of_the_mean_size": 5.5, "mean_absolute_difference_in_changes_between_members_as_percent_of_their_mean_size": 60.8}}}, {"quantity": "the threshold at 0 K of dissociative attachment, with the electron on what remains, in eV", "methods_and_checks": ["A threshold is the least energy that an electron has to bring for the parts at rest, with no barrier or resonance calculated, and a negative one means that the step gives out energy. Single points in PySCF, in a triple-zeta basis with diffuse functions (quadruple zeta for CCSD(T)), on ωB97X-D3(BJ) structures, with a shared spin–orbit shift and, unless the value is vertical, zero-point energy. A member may never have been made. Each ion has the lowest form that any start reached. Other isomers weren't searched for, and may lie lower. Thresholds of attachment aren't checked against measurements."], "members": [{"member": "e⁻ + CoCp(C4H6) → Co(C4H6)⁻ + Cp", "note": "The methods disagree on the spin of Co(C4H6)⁻: the quintet is lower in B2GP-PLYP-D3(BJ), by up to 0.07 eV. The relaxed Co(C4H6)⁻ is taken as the triplet in every method. The double hybrid lies 1.26 eV outside the other functionals' range for this value. Either side may be wrong, as where one determinant describes a species badly. Its own record has more doubts.", "ωB97M-V": 3.28, "PBE0-D3(BJ)": 3.2, "r²SCAN-D4": 3.76, "B2GP-PLYP-D3(BJ)": 5.01}, {"member": "e⁻ + RhCp(C4H6) → Rh(C4H6)⁻ + Cp", "note": "The methods disagree on the spin of Rh(C4H6)⁻: the triplet is lower in PBE0-D3(BJ) and r²SCAN-D4, by up to 0.14 eV. The relaxed Rh(C4H6)⁻ is taken as the singlet in every method.", "ωB97M-V": 3.86, "PBE0-D3(BJ)": 3.92, "r²SCAN-D4": 3.88, "B2GP-PLYP-D3(BJ)": 4.01}, {"member": "e⁻ + IrCp(C4H6) → Ir(C4H6)⁻ + Cp", "ωB97M-V": 4.48, "PBE0-D3(BJ)": 4.38, "r²SCAN-D4": 4.15, "B2GP-PLYP-D3(BJ)": 4.55}], "agreement": {"margin": 0.05, "all methods": {"on_each_member's_sign": {"agree": 3, "disagree": 0}, "on_each_pair's_order": {"agree": 1, "disagree": 2}}, "PBE0-D3(BJ) against ωB97M-V": {"on_each_member's_sign": {"agree": 3, "disagree": 0}, "on_each_pair's_order": {"agree": 3, "disagree": 0}, "mean_difference": -0.04, "mean_absolute_difference_as_percent_of_the_mean_size": 2.1, "mean_absolute_difference_in_changes_between_members_as_percent_of_their_mean_size": 13.3}, "r²SCAN-D4 against ωB97M-V": {"on_each_member's_sign": {"agree": 3, "disagree": 0}, "on_each_pair's_order": {"agree": 3, "disagree": 0}, "mean_difference": 0.0567, "mean_absolute_difference_as_percent_of_the_mean_size": 7.1, "mean_absolute_difference_in_changes_between_members_as_percent_of_their_mean_size": 67.5}, "B2GP-PLYP-D3(BJ) against ωB97M-V": {"on_each_member's_sign": {"agree": 3, "disagree": 0}, "on_each_pair's_order": {"agree": 1, "disagree": 2}, "mean_difference": 0.65, "mean_absolute_difference_as_percent_of_the_mean_size": 16.8, "mean_absolute_difference_in_changes_between_members_as_percent_of_their_mean_size": 138.3}}}]}